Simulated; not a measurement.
{"formula": "Zr2Ir3Al", "space_group": "P6_3/mmc", "property": "plasma frequency and Fermi velocity", "method": {"name": "r²SCAN", "program": "The DFT code and BoltzTraP2 26.3.1", "known_error": "In our tests on 28 metals, its plasma frequencies missed the measured ones by 13% in the median and were mostly too high, most of all in the magnets Fe and FeSn, at 1.7 and 2.6 times the measured."}, "notes": ["BoltzTraP2 interpolated the bands from 1368 irreducible k-points. The sums over the Fermi surface are at 300 K, without spin–orbit coupling. The plasma frequency is Drude's, unscreened. All electrons are taken to have one mean free path λ, which isn't calculated. Correlations that make electrons heavier are left out."], "structure": {"cell": {"a": 5.403, "c": 7.848}, "sites": [["Zr", "4f", "1/3", "2/3", 0.0587], ["Ir", "6h", 0.8304, 0.6608, 0.25], ["Al", "2a", 0, 0, 0]], "relaxed_in": "r²SCAN", "starting_structure": "a calculated one from the Open Quantum Materials Database"}, "values": {"plasma_frequency_eV": 3.64, "rms_fermi_velocity_1e5_m_per_s": 3.54, "resistivity_times_mean_free_path_1e-16_ohm_m2": 14.0, "lowest_plasma_frequency_eV": 3.4, "highest_plasma_frequency_eV": 4.07, "resistivity_times_mean_free_path_along_best_axis_1e-16_ohm_m2": 11.6, "resistivity_times_mean_free_path_along_worst_axis_1e-16_ohm_m2": 15.7}, "ground_state": {"method": "r²SCAN", "program": "dft", "energy_above_hull_meV_per_atom": 23, "magnetic_order": "none"}, "notes_on_the_results": {"notes": ["The plasma frequency is 3.40 eV in the ab plane and 4.07 along c, with a root mean square of 3.64. On their own k-mesh, these sums have 0.67 states per eV and atom at the Fermi level.", "The resistivity times λ is 15.7 × 10⁻¹⁶ Ω m² in the ab plane and 11.6 along c, with a harmonic mean of 14.0."]}, "run_times": {"this_property": ["r²SCAN single point with band energies (12 atoms, 320 k-points, bands at 48 k-points): 20 s on 4 vCPUs (AMD EPYC).", "r²SCAN single point with band energies, 9 runs (12 atoms, 320 k-points): from 8 s (bands at 95 k-points) to 32 s (bands at 684 k-points) on 16 vCPUs (AMD EPYC), summing to 2.5 min.", "BoltzTraP2, band interpolation and Boltzmann transport, 5 runs (12 atoms, 7 bands): from 3 s (48 irreducible k-points) to 17 s (1,368 irreducible k-points) on 4 vCPUs (Intel Xeon), summing to 32 s.", "Together these used 43 vCPU-minutes."]}}